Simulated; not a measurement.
{"formula": "PtAuF6", "space_group": "C2/c", "property": "magnetic ordering temperature, exchange couplings and magnons", "method": {"name": "r²SCAN fit to collinear orders' energies, with a classical Monte Carlo", "program": "The DFT code and UppASD 6.0.2", "known_error": "On insulators in our tests, it came within a quarter of the measured ordering temperature for 8 of 17, and was mostly too high."}, "notes": ["These values belong to the calculated collinear order, which may well not be the real one, and another order would have others.", "The couplings are from the energies of collinear orders, with the relaxed crystal held. 16 runs were made, in cells of up to 32 atoms. The k-meshes have 40 to 75 points.", "The Curie–Weiss temperature is much rougher than an ordering temperature, and can have the wrong sign where couplings compete.", "A coupling's neighbours are the number of such pairs that an atom of its first site has, on average.", "With the same couplings, quantum spins S would have mean-field and Curie–Weiss temperatures (S + 1)/S times as large as these classical ones.", "The values leave out spin–orbit coupling.", "The remaining notes are on the crystal's structure and ground state.", "r²SCAN can choose the wrong magnetic order, or give one to a crystal that really has none."], "caution": "The crystal's structure or ground state is in some doubt; see the notes after the results.", "values": {"curie_temperature_K": 10, "mean_field_temperature_K": 15, "curie_weiss_temperature_K": 15, "model_keeps_the_order": true, "magnon_bandwidth_meV": 15, "spin_wave_stiffness_meV_Å2": 28, "exchange_stiffness_pJ_per_m": 0.09, "mean_spins_with_what_they_induce_μB": {"Au": 1.0}, "chief_couplings": [{"pair": "Au–Au", "distance_Å": 4.13, "neighbours": 2, "J_meV": 1.01}, {"pair": "Au–Au", "distance_Å": 5.62, "neighbours": 4, "J_meV": 0.08}, {"pair": "Au–Au", "distance_Å": 6.35, "neighbours": 2, "J_meV": -0.01}, {"pair": "Au–Au", "distance_Å": 6.56, "neighbours": 2, "J_meV": -0.04}, {"pair": "Au–Au", "distance_Å": 6.73, "neighbours": 2, "J_meV": 0.81}, {"pair": "Au–Au", "distance_Å": 7.43, "neighbours": 2, "J_meV": 0.03}]}, "structure": {"cell": {"a": 9.274, "b": 6.351, "c": 8.252, "beta": 96.72}, "sites": [["Pt", "4c", 0.25, 0.25, 0], ["Au", "4e", 0, 0.0134, 0.25], ["F", "8f", 0.0794, 0.305, 0.1082], ["F", "8f", 0.1473, 0.3067, 0.7867], ["F", "8f", 0.1635, 0.0279, 0.4555]], "relaxed_in": "r²SCAN", "starting_structure": "a calculated one from the Alexandria database"}, "ground_state": {"method": "r²SCAN", "program": "dft", "energy_above_hull_meV_per_atom": 75, "magnetic_order": "ferromagnetic", "kind_of_order_is_decided_in_this_method": false}, "notes_on_the_results": {"notes": ["They are fitted to E = −Σ J e·e over pairs of unit vectors, so a positive J favours parallel spins. There are 7 couplings, out to 8.3 Å, which take in those of longer bonds. Of the couplings, 1 is too small to tell from none, and taken as none. The fit has no separate term for 3 bonds within that reach, the shortest at 7.21 Å, so their couplings are either missing or taken in by others. The fit misses the energies by 0.00 meV per spin, where those energies span 3.6 meV per spin.", "All of one atom's couplings add up to: Au +3.95 meV.", "In the model this order is stable against every small turn, so no spiral, canting or other order lies lower.", "The magnons are from linear spin-wave theory without anisotropy. Their stiffness is the geometric mean of three principal values that run from 14 to 74 meV Å².", "The remaining notes are on the crystal's structure and ground state.", "Started from a learned potential's guess instead, DFT relaxes the crystal into another form, with space group Cccm and 14.77 Å³ per atom, which is 25 meV per atom lower.", "The crystal lies 75 meV per atom above another structure of this formula, one built by analogy with a form of CuPtF₆, in space group P-1.", "The magnetic order is undecided, since the lowest states are too close to rank with confidence.", "The gap depends on the order: in r²SCAN and on the same k-points, another state, with opposed spins and no net moment, has a gap that is 0.08 eV wider.", "Without a U, the gap in r²SCAN of a compound with moments on an open d shell can be several times too narrow."]}, "run_times": {"this_property": ["r²SCAN single point, 16 runs (spin-polarised): from 7 s (16 atoms, 75 k-points) to 46 s (32 atoms, 45 k-points) on 16 vCPUs, summing to 6.8 min.", "UppASD, classical Heisenberg Monte Carlo temperature scan with the model's ground state and spin waves (2 spins and 14 couplings per cell, supercells of some thousands of spins): 23 s on 16 vCPUs (AMD EPYC).", "Together these used 1.9 vCPU-hours."]}}